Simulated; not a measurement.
{"series": "Substitutes for As, and its vacancy, at the perfect 60° dislocation (Ga core) in GaAs", "what_changes": "the defect", "about": "These values are gathered from the members' own records, and the series may have further members that aren't given here. A pair of members is compared in the methods that have both. The methods disagree on it if two put it in opposite orders, each by more than any stated margin, and it's otherwise too close to tell if one is within that margin. Signs are counted likewise. A percentage is null where the mean size is within the margin. Agreement between methods doesn't show that they're right.", "quantities": [{"quantity": "the binding energy at the best place found, with the Fermi level at mid-gap unless a note says otherwise, in eV (positive for attraction)", "methods_and_checks": ["Plane-wave PAW DFT, on periodic arrays of dislocations 1 to 4 nm apart. r²SCAN relaxed the structures, and the other methods are single points. This kind of calculation missed its small check against measurements. In Si, r²SCAN binds neutral O 44% and neutral B 90% more strongly than measured, and neutral Au 53% more weakly, though measurements average over sites. A weaker check of sites, mostly against images of nitride alloys, passed with 9 of 10: in eight cases in GaN, AlN and diamond (four from one experiment) r²SCAN puts the solute on the observed side of the core, as its size alone would, and in GaN it picks the dislocation that gathers more Al, but not the one that gathers more Mg. Binding energies in other hosts, and the charge levels, are unchecked."], "members": [{"member": "vacancy", "note": "Its charge is −1 at the core and +1 in the perfect crystal. Its record lists doubts.", "r²SCAN": 2.0, "HSE06": 2.02, "dielectric-dependent r²SCAN hybrid": 2.03}, {"member": "C", "note": "Its charge is −1 at the core and −1 in the perfect crystal. Its record lists doubts.", "r²SCAN": 0.69, "HSE06": 0.71, "dielectric-dependent r²SCAN hybrid": 0.73}, {"member": "N", "r²SCAN": 0.99, "HSE06": 1.02, "dielectric-dependent r²SCAN hybrid": 1.03}, {"member": "O", "note": "Its charge is −1 at the core and +1 in the perfect crystal. Its record lists doubts.", "r²SCAN": 1.58, "HSE06": 1.51, "dielectric-dependent r²SCAN hybrid": 1.62}, {"member": "Si", "note": "Its charge is −1 at the core and −1 in the perfect crystal. Its record lists doubts.", "r²SCAN": 0.36, "HSE06": 0.4, "dielectric-dependent r²SCAN hybrid": 0.38}, {"member": "P", "r²SCAN": 0.13, "HSE06": 0.13, "dielectric-dependent r²SCAN hybrid": 0.14}, {"member": "S", "note": "Its charge is +1 at the core and +1 in the perfect crystal. Its record lists doubts.", "r²SCAN": 0.38, "HSE06": 0.38, "dielectric-dependent r²SCAN hybrid": 0.39}, {"member": "Ga", "note": "Its charge is −2 at the core and −1 in the perfect crystal. Its record lists doubts.", "r²SCAN": 1.09, "HSE06": 1.19, "dielectric-dependent r²SCAN hybrid": 1.15}, {"member": "Ge", "note": "Its charge is −1 at the core and −1 in the perfect crystal. Its record lists doubts.", "r²SCAN": 0.48, "HSE06": 0.53, "dielectric-dependent r²SCAN hybrid": 0.5}, {"member": "Se", "note": "Its charge is +1 at the core and +1 in the perfect crystal. Its record lists doubts.", "r²SCAN": 0.23, "HSE06": 0.22, "dielectric-dependent r²SCAN hybrid": 0.23}, {"member": "Sb", "r²SCAN": 0.56, "HSE06": 0.55, "dielectric-dependent r²SCAN hybrid": 0.57}, {"member": "Te", "note": "Its charge is +1 at the core and +1 in the perfect crystal. Its record lists doubts.", "r²SCAN": 0.33, "HSE06": 0.29, "dielectric-dependent r²SCAN hybrid": 0.34}, {"member": "Bi", "r²SCAN": 0.81, "HSE06": 0.8, "dielectric-dependent r²SCAN hybrid": 0.82}], "agreement": {"margin": 0.03, "all methods": {"on_each_member's_sign": {"agree": 13, "disagree": 0}, "on_each_pair's_order": {"agree": 75, "disagree": 0, "too_close_to_tell": 3}}, "HSE06 against r²SCAN": {"on_each_member's_sign": {"agree": 13, "disagree": 0}, "on_each_pair's_order": {"agree": 75, "disagree": 0, "too_close_to_tell": 3}, "mean_difference": 0.00923, "mean_absolute_difference_as_percent_of_the_mean_size": 4.2, "mean_absolute_difference_in_changes_between_members_as_percent_of_their_mean_size": 7.8}, "dielectric-dependent r²SCAN hybrid against r²SCAN": {"on_each_member's_sign": {"agree": 13, "disagree": 0}, "on_each_pair's_order": {"agree": 76, "disagree": 0, "too_close_to_tell": 2}, "mean_difference": 0.0231, "mean_absolute_difference_as_percent_of_the_mean_size": 3.1, "mean_absolute_difference_in_changes_between_members_as_percent_of_their_mean_size": 3.2}}}]}